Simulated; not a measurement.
{"fragment": "cyclo[CCHCHCHCH]", "formula": "C5H4", "face": "NiSi(111)", "about": "Part of a network of reactions for the thermal atomic layer deposition of NiSi on itself. The slab was cut from the crystal at rev-vdW-DF2's lattice (a = 5.156, b = 3.364, c = 5.600 Å), and is 8.2 Å thick, with its lowest 57% of atoms held and Ni and Si outermost. In rev-vdW-DF2 it had the lowest surface energy, by only 1 to 3%, of 39 endings of 9 low-index faces that aren't polar, each in its smallest cell, at chemical potentials midway between those of the film's equilibria with its two neighbouring solids. In rev-vdW-DF2's tests of this slab with Cl, CO and an adatom, a finer k-mesh than the energies' moved an energy of adsorption by up to 0.01 eV (0.8%), a wider cell (where the site was the same) by 0.009 eV (0.7%), and more held layers by 0.03 eV (2.3%), where the percentages are of those energies' mean size.", "method": "Plane-wave PAW DFT. rev-vdW-DF2 made the structures and vibrations, from starts that learned potentials proposed, and r²SCAN+rVV10, optB88-vdW and RPBE are single points on those structures. optB88-vdW is close kin to rev-vdW-DF2, so their agreement shows little, and RPBE has no dispersion, so it binds large fragments too weakly. A star marks what is adsorbed. Each fragment is alone in its cell on a clean face, where a film that grows is crowded and rough. Energies are electronic, with no zero-point energy unless they say so. The slab is Ni42Si48, with its lowest 51 atoms held, in a cell of 1.16 nm² by 25 Å, with a dipole correction. Its k-mesh is 2×2 shifted for structures and 3×3 shifted for energies, which are extrapolated from a Gaussian smearing of 0.2 eV. Each energy had a search for lower electronic states. rev-vdW-DF2's also tested for a magnet, and the other methods have spin only where it found one. Free molecules and solids were relaxed in rev-vdW-DF2 too, in cells and meshes of their own, and each method has one cutoff for them and the slab. Atoms count as bonded within 1.22 times the sum of their covalent radii plus 0.1 Å, and hollows of different stacking aren't told apart. Wavenumbers are with the slab held still, so by the reduced mass the stretch of a bond to one of its atoms is too low, by up to about half where that atom is much the lighter.", "search": "The learned potential PET-MAD relaxed 112 starts, which were made by docking it at random sites. It then tried 96 changes to the lowest. Another learned potential relaxed 144 more starts. DFT relaxed 5 of the proposed structures.", "known_errors": ["Against 9 binding energies of H, O and small molecules on Ru, Rh and Ir, derived from measurements, the mean absolute error was 0.33 eV (29% of the mean size) in rev-vdW-DF2, 0.49 (43%) in r²SCAN+rVV10, 0.33 (29%) in optB88-vdW and 0.29 (25%) in RPBE. In rev-vdW-DF2, all of them were too strong. RPBE's error is mostly that of NH₃ and two alkanes, which it binds too weakly or not at all. In rev-vdW-DF2, 7 differences between them of over 0.2 eV (0.61 on average) were 25% off, and 100% had the right sign. So rev-vdW-DF2 missed our pass mark (0.2 eV and 25%, with differences under 50% off and 85% right in sign). Trends between faces are barely tested. No measured case had a halogen, a precursor or a large ligand, or was on Mo or a compound.", "A random 75 early fragments were searched again, about three times as hard and from another seed. In rev-vdW-DF2 that found a state over 0.1 eV lower (3% of a mean formation energy) in 6 of them, by at most 0.8 eV. The larger ones among them had had about 50 to 65 starts on PET-MAD, where later ones have 112."], "formation_energy_eV": {"reaction": "5 CH4(g) → cyclo[CCHCHCHCH]* + 8 H2(g)", "rev-vdW-DF2": 5.24, "r²SCAN+rVV10": 5.8, "optB88-vdW": 5.22, "RPBE": 6.6, "range": "1.38 eV, 24% of their mean size (0.58 eV without RPBE)", "signs": "agree"}, "in_rev-vdW-DF2": {"bonded": "C to 1 Ni and 1 Si; C to 1 Si", "bonds_to_the_slab_Å": {"C1–Si(s)": [1.9], "C1–Ni(s)": [2.16], "C2–Si(s)": [1.97]}, "own_bonds_Å": {"C1–C2": 1.52, "C2–H3": 1.1, "C2–C4": 1.47, "C4–H5": 1.09, "C4–C6": 1.37, "C6–H7": 1.09, "C1–C8": 1.4, "C6–C8": 1.44, "C8–H9": 1.09}, "bader_charge_e": -1.21, "bader_charges_e": {"C1": -0.74, "C2": -0.56, "H3": 0.05, "C4": -0.03, "H5": 0.05, "C6": -0.02, "H7": 0.04, "C8": -0.06, "H9": 0.05}, "work_function_eV": {"clean": 4.92, "with_it": 4.42}, "d_band_centre_of_the_bonded_atoms_when_clean_eV": -2.02, "largest_move_of_a_slab_atom_Å": 0.16, "poses_and_their_eV_above_it_on_the_structures_mesh": [["C to 1 Ni and 1 Si; C to 1 Si", 0.0], ["C to 1 Ni and 1 Si; C to 1 Si", 0.04], ["C to 1 Si (×3)", 0.07], ["C to 1 Si (×3)", 0.34], ["C to 1 Ni and 1 Si; C to 1 Si (×2)", 0.4]], "structure_Å": "C1 0.00 0.00 1.40; C2 0.01 1.49 1.74; H3 -0.96 1.99 1.88; C4 0.97 1.61 2.85; H5 1.19 2.55 3.35; C6 1.54 0.40 3.11; H7 2.32 0.20 3.84; C8 0.97 -0.59 2.22; H9 1.21 -1.65 2.24; Si(s) -0.89 -0.69 -0.14; Ni(s) 1.40 -0.18 -0.24; Si(s) 0.67 2.11 -0.01"}, "run_times": ["a search for a fragment's poses with the learned potential PET-MAD (99 atoms): 798 s on 16 vCPUs (AMD EPYC).", "relaxations with a learned potential, and not DFT (99 atoms): 24 s on one shared H100.", "rev-vdW-DF2 relaxation of a slab, 6 runs (90 to 99 atoms): 40 to 171 s each on 16 vCPUs (AMD EPYC).", "rev-vdW-DF2 single point on a slab, with a search for lower electronic states, 3 runs (90 to 99 atoms): 27 to 299 s each on 16 vCPUs (AMD EPYC).", "r²SCAN+rVV10 single point on a slab, with a search for lower electronic states, 2 runs (90 to 99 atoms): 126 to 201 s each on 16 vCPUs (AMD EPYC).", "optB88-vdW single point on a slab, with a search for lower electronic states, 2 runs (90 to 99 atoms): 44 to 71 s each on 16 vCPUs (AMD EPYC).", "RPBE single point on a slab, with a search for lower electronic states, 2 runs (90 to 99 atoms): 29 to 63 s each on 16 vCPUs (AMD EPYC).", "rev-vdW-DF2 force constants of an adsorbate by finite differences in the DFT code, 2 runs (99 atoms): 653 to 709 s each on 16 vCPUs (AMD EPYC)."]}